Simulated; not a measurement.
{"formula": "LaSbO3", "space_group": "R3m", "property": "relaxed structure and formation energy", "method": {"name": "r²SCAN", "program": "dft", "known_error": "On oxides and halides in our tests, it missed measured formation enthalpies by 0.07 eV per atom and volumes by 1% on average. Its competing phases and elements may have used any of our builds. Put on one zero, their energies agreed within 0.13 meV per atom in nine of ten, but about one magnetic run in fifty ended in another state."}, "notes": ["A learned potential took the relaxation's first steps, and DFT finished it. No distortion of lower symmetry was looked for, except any that an order of spins or orbitals brings, so the crystal may be unstable against one.", "The values with spin–orbit coupling rest on a further run, with no atom moved. All the others leave it out.", "The hull is built from a list of measured and predicted phases of these elements, in the same method. Most of those were relaxed by a learned potential and then loosely by DFT, which in a few left the potential's cell as it was.", "The formation energy is relative to double hcp La, rhombohedral Sb and O₂ molecules.", "The gap in r²SCAN is typically 20 to 30% too narrow, by our tests."], "structure": {"cell": {"a": 6.598, "c": 8.238}, "sites": [["La", "3a", 0, 0, 0], ["Sb", "3a", 0, 0, 0.3868], ["O", "9b", 0.1944, 0.8056, 0.9123]], "relaxed_in": "r²SCAN", "before_relaxation": {"source": "a calculated one from the Alexandria database", "space_group": "R3m", "cell": {"a": 6.589, "c": 8.551}, "sites": [["La", "3a", 0, 0, 0], ["Sb", "3a", 0, 0, 0.3746], ["O", "9b", 0.1919, 0.8081, 0.9039]]}}, "values": {"formation_energy_eV_per_atom": -2.53, "energy_above_hull_meV_per_atom": 122, "cohesive_energy_eV_per_atom": 5.53, "band_gap_eV": 3.97, "gap_is_direct": false, "least_direct_gap_eV": 4.0, "density_g_per_cm3": 4.95, "volume_Å3_per_atom": 20.71, "magnetic_order": "none", "formation_energy_with_spin_orbit_eV_per_atom": -2.525, "band_gap_with_spin_orbit_eV": 3.95, "least_direct_gap_with_spin_orbit_eV": 3.99, "dimensions_of_bonding": 3, "is_polar": true, "nearest_neighbours_Å": {"Sb–O": 1.97, "La–O": 2.34}, "neighbours": {"La": "6 O (3 at 2.34 and 3 at 2.57 Å) [LaO₆ octahedron, uneven bonds, angles 65 to 111°]", "Sb": "3 O at 1.97 Å [SbO₃ trigonal pyramid]", "O": "1 Sb at 1.97 Å and 2 La at 2.34 and 2.57 Å"}, "shortest_distances_of_other_pairs_Å": {"La–Sb": 3.19}, "lowest_mixture_of_other_formulas": [{"formula": "La3Sb5O12", "space_group": "I-43m", "share_of_atoms": 0.533, "formation_energy_eV_per_atom": -2.367, "structure_is_from": "the Materials Project"}, {"formula": "La3SbO7", "space_group": "Cmcm", "share_of_atoms": 0.44, "formation_energy_eV_per_atom": -3.158, "structure_is_from": "the Materials Project"}, {"formula": "Sb", "share_of_atoms": 0.027}], "energy_above_that_mixture_meV_per_atom": 122}, "notes_on_the_results": {"notes": ["Through its 6 O, La shares a face with 1 Sb, and corners with 6 La (La–O–La 146°) and 3 Sb. Through its 3 O, Sb shares a face with 1 La, and corners with 3 La.", "Another structure of this formula, one built by analogy with a form of LaAsO₃, in space group P2_1/m, lies 41 meV per atom below the crystal. That structure has a formation energy of −2.571 eV per atom and 16.1 Å³ per atom, and is listed with 10 atoms in its primitive cell. On its own mesh of k-points, that structure's gap is 2.6 eV in r²SCAN.", "No moments survive from a start with parallel spins.", "The band gap is indirect, from a point near k = (0.3, 0.37, 0.52) to the zone-boundary point k = (0.5, 0, 0.5). The least direct gap lies at the zone-boundary point k = (0.5, 0, 0.5). Here k is in the reciprocal axes of the conventional cell."]}, "run_times": {"relaxation_and_ground_state": ["The learned potential PET-MAD, first guess at the structure, which DFT may not use (5 atoms): 13 s on 4 vCPUs (AMD EPYC).", "r²SCAN single point, 3 runs (5 atoms): from 6 s (54 k-points) to 10 s (500 k-points) on 4 vCPUs (Intel Xeon), summing to 26 s.", "r²SCAN relaxation (5 atoms, 108 k-points, 7 steps): 9 s on 4 vCPUs (Intel Xeon).", "r²SCAN single point with band energies, 3 runs (5 atoms, 108 k-points): from 6 s (bands at 51 k-points) to 9 s (bands at 19 k-points) on 4 vCPUs (Intel Xeon), summing to 24 s.", "r²SCAN+SOC single point with band energies (5 atoms, 54 k-points, bands at 10 k-points): 14 s on 4 vCPUs (Intel Xeon).", "Together these used 5.7 vCPU-minutes."]}}